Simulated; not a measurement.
{"formula": "LaAlV2O8", "space_group": "P-3m1", "property": "large polarons", "method": {"name": "r²SCAN, by Fröhlich's model and Feynman's solution of it, from the band masses, the Born charges and the vibrations at Γ", "program": "dft", "known_error": "In our tests on six simple semiconductors and halides, the electrons' coupling lay within 20% of the value that follows from measurements in five (listed by Devreese, arXiv:cond-mat/0004497) and was half of it in CuCl (whose measured phonon we took from memory), and holes, edges of d or f bands and compounds of Pb, Bi or Po weren't tested."}, "notes": ["Masses are in electron masses, at the polar phonons' energy from each band edge, and α is the Fröhlich coupling. The model leaves out short-range forces, which can trap a carrier whatever its α.", "Here k is in the reciprocal vectors of the cell that is given.", "The remaining notes are on the crystal's structure and ground state.", "In our tests on thirteen oxides of pentavalent V, the gap in r²SCAN was from 13% narrower than the measured one to 30% wider, and more often wider."], "caution": "Some of these results are doubtful; see the notes after them.", "structure": {"cell": {"a": 5.386, "c": 6.493}, "sites": [["La", "1a", 0, 0, 0], ["Al", "1b", 0, 0, 0.5], ["V", "2d", "1/3", "2/3", 0.2443], ["O", "2d", "1/3", "2/3", 0.9888], ["O", "6i", 0.1566, 0.8434, 0.3179]], "relaxed_in": "r²SCAN", "starting_structure": "a calculated one from the Alexandria database"}, "values": {"electron_frohlich_coupling": null, "electron_polaron_binding_meV": null, "electron_polaron_mass_m_e": null, "hole_frohlich_coupling": null, "hole_polaron_binding_meV": null, "hole_polaron_mass_m_e": null, "mean_longitudinal_polar_phonon_meV": null}, "ground_state": {"method": "r²SCAN", "program": "dft", "energy_above_hull_meV_per_atom": 39, "magnetic_order": "none"}, "notes_on_the_results": {"notes": ["A vibration at Γ is imaginary, at 63i cm⁻¹, so the crystal would distort. That vibration's kinetic energy is 47% La and 43% O.", "ε∞ is 3.72. What follows is for the undistorted crystal, and leaves out any vibration that stays imaginary with the long wave's own field. By the others, 1/ε∞ − 1/ε₀, as a mean over directions, is 0.164. The longitudinal polar modes that screen most lie between 27 and 122 meV. One mean stands for them only roughly. Of all this, only ε∞ counts as a value.", "Electrons, at a point near k = (0, 0.37, 0.27): the conductivity mass is 4.6, and α uses ⟨√m⟩² = 5.6. Summed over the polar modes, α is 5.48, and with a mean phonon of 73 meV the length √(ħ/2mω) is 3.0 Å. The polaron is bound by 435 meV, and its mass is 45. With the band's anisotropy, the coupling is taken to add to the polaron's mass as α = 6.52 would in a round band. By direction and band, the masses run from about 2.8 to 19 or more, so one mass stands for them only roughly. The polaron's mass is unsure, since at so strong a coupling it rises steeply with any error in α, and the carrier may trap itself. None of these numbers for the electrons counts as a value, since the crystal would distort, and since in r²SCAN another valley at Γ, or a flat stretch of the band, lies within 0.05 eV of their edge, and the model leaves that out.", "Holes, at Γ: the conductivity mass is 2.0, and α uses ⟨√m⟩² = 2.5. Summed over the polar modes, α is 3.70, and with a mean phonon of 72 meV the length √(ħ/2mω) is 4.6 Å. The polaron is bound by 281 meV, and its mass is 6.4. With the band's anisotropy, the coupling is taken to add to the polaron's mass as α = 4.61 would in a round band. By direction and band, the masses run from about 1.4 to 17 or more, so one mass stands for them only roughly. So heavy a carrier, with so short a length, may really be a small polaron, which this model doesn't describe. None of these numbers for the holes counts as a value, since the crystal would distort."]}, "run_times": {"this_property": ["r²SCAN DFPT Γ-point phonons, permittivity and Born charges with their ground state (12 atoms, 72 k-points, further k-points of its own for the field's response): 31 s on 16 vCPUs (Intel Xeon).", "r²SCAN single point with band energies (12 atoms, 72 k-points, bands at 197 k-points): 10 s on 16 vCPUs (Intel Xeon).", "r²SCAN single point with band energies, 4 runs (12 atoms, 72 k-points): from 6 s (bands at 1 k-point) to 15 s (bands at 56 k-points) on 4 vCPUs (Intel Xeon), summing to 34 s.", "Together these used 13 vCPU-minutes."]}}